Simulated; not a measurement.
{"formula": "LiGaSi2O6", "space_group": "C2/c", "property": "point defect", "of": {"defect": "Si vacancy"}, "method": {"name": "r²SCAN supercell at one k-point, searched from several starting structures in PBEsol, corrected for its size, and set against HSE06's band edges", "program": "VASP 6.6.1, with our DFT code for the band edges and the permittivity, and pydefect 0.10.1 for the correction"}, "notes": ["Charges from +4 to −4 were calculated, in a supercell of 80 atoms whose images lie 9.6 Å apart. There, at one mean-value k-point, away from Γ, VASP relaxed 77 defect structures with PBEsol, and then, with r²SCAN, the best at each charge that the defect held. A relaxation stops, often at its first step in the second functional, once it is predicted to gain under 4 meV more in the first or 8 meV in the second, and that gain is counted. One that runs out of steps may have up to 50 meV left. The size correction (after Kumagai and Oba) uses a static permittivity of 7.3 to 9.6 by axis.", "The remaining notes are on the crystal's structure and ground state.", "The gap in r²SCAN is typically 20 to 30% too narrow, by our tests."], "caution": "Some of these results are doubtful; see the notes after them.", "values": {"stable_charges": null, "transition_levels": null, "formation_energy_with_fermi_level_at_valence_band_top_eV": null, "formation_energy_with_fermi_level_in_mid_gap_eV": null}, "structure": {"cell": {"a": 9.563, "b": 8.594, "c": 5.274, "beta": 110.34}, "sites": [["Li", "4e", 0, 0.243, 0.25], ["Ga", "4e", 0, 0.5987, 0.25], ["Si", "8f", 0.2026, 0.0912, 0.7383], ["O", "8f", 0.114, 0.4159, 0.1444], ["O", "8f", 0.133, 0.2616, 0.6707], ["O", "8f", 0.1432, -0.0034, 0.4537]], "relaxed_in": "r²SCAN", "starting_structure": "a measured one from the Crystallography Open Database"}, "ground_state": {"method": "r²SCAN", "program": "our DFT code", "energy_above_hull_meV_per_atom": 13, "magnetic_order": "none"}, "notes_on_the_results": {"notes": ["The perfect crystal gains by a distortion that a defect or a carrier set off in another calculation, so it is probably unstable at 0 K, and these numbers are for the undistorted form.", "The band edges are HSE06's, by our DFT code, 6.5 eV apart. Aligned by the mean electrostatic potential, HSE06's valence-band top lies 0.85 eV below r²SCAN's, and its conduction-band bottom 0.29 eV above r²SCAN's, whose gap is 5.38 eV with the supercell's settings. Unless it is said below, a deep level stays put while those edges move, so its depth changes by that edge's shift.", "The defect's levels aren't settled, since at a charge of −2 the whole cell rearranged. Started from the same rearrangement, the perfect supercell gains nothing that matters in PBEsol, so the rearrangement is the defect's own, and reaches too far for this cell.", "The study goes on without counting those runs of the defect, so none of the numbers below is settled. As the Fermi level rises through the gap, the defect's charge goes from +3 to +2, then +1, then 0, then −3, then −4. (+3/+2) lies 0.81 eV above the valence-band top and 5.71 eV below the conduction-band bottom. (+2/+1) lies 2.02 eV above the valence-band top and 4.49 eV below the conduction-band bottom. (+1/0) lies 2.05 eV above the valence-band top and 4.47 eV below the conduction-band bottom. (0/−3) lies 2.82 eV above the valence-band top and 3.69 eV below the conduction-band bottom. It takes more than one electron at once (negative U), and there the charge −1 lies 0.11 eV higher and −2 lies 0.42 eV higher. (−3/−4) lies 4.07 eV above the valence-band top and 2.45 eV below the conduction-band bottom.", "At a charge of −4, one Li atom nearby moves 2.8 Å, into the empty site, and then has 4 O at 1.85 to 1.96 Å. At a charge of −3, with one unpaired electron and 88% of the atoms' spin on one O, one Li atom nearby moves 3.0 Å, into the empty site, and then has 4 O at 1.85 to 1.89 Å. At a charge of 0, one O atom nearby moves 1.6 Å, into the empty site, and then has 2 O at 1.46 Å, while one other O atom moves 0.8 Å away from the site. At a charge of +1, with one unpaired electron and 84% of the atoms' spin on two O, one O atom nearby moves 1.7 Å, into the empty site, and then has 2 O at 1.42 to 1.45 Å. At a charge of +2, one O atom nearby moves 1.7 Å, into the empty site, and then has 2 O at 1.39 to 1.47 Å, while one other O atom moves 1.4 Å, and 4 atoms have between them formed 3 O–O bonds of 1.39 to 1.47 Å.", "Formation energy, not settled: 5.22 eV with the Fermi level in mid-gap (1.64 eV at the valence-band top and −7.00 eV at the conduction-band bottom), under the conditions of growth that favour the defect most, with a chemical potential, counted from the element at 0 K, of −6.86 eV for Si, in equilibrium with O₂ gas at 1000 K and 1 bar and solid SiO₂ from the Materials Project. Under the conditions that favour it least, it costs 5.03 eV more. Where the energy is below zero, the defect would form until it had moved the Fermi level. These energies put the crystal 13 meV per atom above its competing phases of other formulas, which is within the functional's error, so it is taken as level with them, which narrows the chemical potentials' range or fixes them.", "At a charge of 0 the defect can capture an electron from the conduction-band bottom, which frees 3.59 eV. Its luminescence isn't settled, since its levels aren't, so these numbers are only for information. The atoms then move, by 4.7 amu^½ Å in mass-weighted distance, and give 3.54 eV to phonons, so the emission peaks at 0.05 eV. Of that relaxation, 0.44 eV is the correction for the cell's size, mostly for the ions' polarisation beyond it. The motion and its forces are only those within the cell. By the forces that set off that motion, the phonons' mean energy is 57 meV, and so the Huang–Rhys factor is 62. That makes the band 1.06 eV wide at half its height in the cold, and 1.18 eV at 300 K. The two states' parabolas cross 0.00 eV up, which is the classical barrier to capture without light. Any error in HSE06's gap passes into these energies. This capture is at the level (0/−1), 2.93 eV above the valence-band top and 3.59 eV below the conduction-band bottom. That isn't among the levels above, since the state at a charge of −1 misses being stable by 0.11 eV where it comes nearest. In that state, with one unpaired electron and 66% of the atoms' spin on one O, one Li atom nearby moves 1.7 Å towards the site, and then has 3 O at 1.78 to 1.99 Å, and two O have formed a bond of 1.34 Å.", "At a charge of 0 and −2 at least one starting structure didn't settle, or rearranged the whole cell, and is left out. At a charge of −2 or above, the vacancy's holes can bond the anions around it in many ways. So further starting structures brought those anions together, or moved one towards the empty site. The most promising new structures, if any, were also relaxed in r²SCAN, and count where it finds them clearly lower. A still lower one isn't ruled out.", "At a charge of −4 and −3 it has in effect become Li on Si's site beside a vacancy of Li. No barrier to that change was calculated, so a plain vacancy may persist, with other levels. Only the nearest neighbours are listed, so longer bonds may be left out.", "Another form of this crystal is 1 meV per atom lower, so this one may be unstable to a distortion that this supercell can't hold."], "on_the_method": {"known_error": "This sort of defect wasn't checked systematically, but donors' levels deeper than 0.1 eV were 0.4 eV from measured ones on average, and anion vacancies' 0.6 eV; formation energies were 0.5 eV off for Schottky and Frenkel pairs, nearly all in halides, and a like calculation of neutral oxygen vacancies was 0.8 eV off."}}, "run_times": {"this_property": ["Our DFT code, r²SCAN single point (20 atoms, 48 k-points): 9 s on 4 vCPUs (AMD EPYC).", "Our DFT code, HSE06 single point with band energies (20 atoms, 30 k-points, bands at 1 k-point): 46 s on 16 vCPUs (AMD EPYC).", "Our DFT code, r²SCAN single point with band energies (20 atoms, 96 k-points, bands at 4 k-points): 13 s on 4 vCPUs (AMD EPYC).", "Our DFT code, r²SCAN DFPT Γ-point phonons, permittivity and Born charges with their ground state (20 atoms, 48 k-points, further k-points of its own for the field's response): 27 s on 16 vCPUs (AMD EPYC).", "pydefect, finite-size charge corrections, 77 runs: 2 to 3 s each on 4 vCPUs, summing to 2.7 min.", "Its runs, timed or not, include those on the perfect crystal, and any on an element, but not those behind its hull of competing phases."]}}